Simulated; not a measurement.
{"formula": "Ti2NiIr2CuAl2", "space_group": "P-4m2", "property": "electric field gradients and quadrupole couplings", "method": {"name": "r²SCAN", "program": "our DFT code", "known_error": "These runs use our DFT code's usual PAW data, as the ground state did."}, "notes": ["The gradients are for atoms at rest. Vzz is the tensor's principal value of largest size. A coupling is the size of eQVzz/h, for the isotope's tabulated quadrupole moment Q (Stone, IAEA, INDC(NDS)-0833, 2021). A site's number counts its element's sites in the structure's order.", "Spin–orbit coupling is left out, which can move the gradients at and beside Ir. In our tests it moved some heavy elements' by next to nothing, and Bi's in Bi₂Se₃ by over half."], "caution": "Some of these results are doubtful; see the notes after them.", "structure": {"cell": {"a": 4.263, "c": 6.045}, "sites": [["Ti", "2g", 0, 0.5, 0.2478], ["Ni", "1a", 0, 0, 0], ["Ir", "1b", 0.5, 0.5, 0], ["Ir", "1d", 0, 0, 0.5], ["Cu", "1c", 0.5, 0.5, 0.5], ["Al", "2g", 0, 0.5, 0.7507]], "relaxed_in": "r²SCAN", "starting_structure": "a calculated one from the Open Quantum Materials Database"}, "values": {"sites": {"Ti": {"Vzz_1e21_V_per_m2": -0.18, "asymmetry": 0.63, "isotope": "49Ti", "quadrupole_coupling_size_MHz": 1.06, "highest_NQR_line_MHz": 0.218}, "Ni": {"Vzz_1e21_V_per_m2": -0.1, "asymmetry": 0.86, "isotope": "61Ni", "quadrupole_coupling_size_MHz": 0.389, "highest_NQR_line_MHz": 0.217}, "Ir1": {"Vzz_1e21_V_per_m2": -1.54, "asymmetry": 0.61, "Vzz_axis": "along c", "isotope": "191Ir", "quadrupole_coupling_size_MHz": 30.5, "highest_NQR_line_MHz": 16.1}, "Ir2": {"Vzz_1e21_V_per_m2": 0.94, "asymmetry": 0.13, "Vzz_axis": "along c", "isotope": "191Ir", "quadrupole_coupling_size_MHz": 18.6, "highest_NQR_line_MHz": 9.32}, "Cu": {"Vzz_1e21_V_per_m2": -0.16, "asymmetry": 0.2, "isotope": "63Cu", "quadrupole_coupling_size_MHz": 0.865, "highest_NQR_line_MHz": 0.435}, "Al": {"Vzz_1e21_V_per_m2": -0.16, "asymmetry": 0.79, "isotope": "27Al", "quadrupole_coupling_size_MHz": 0.575, "highest_NQR_line_MHz": 0.157}}}, "ground_state": {"method": "r²SCAN", "program": "our DFT code", "energy_above_hull_meV_per_atom": 0, "magnetic_order": "antiferromagnetic"}, "notes_on_the_results": {"notes": ["At Ir1, a coarser mesh of k-points changes the gradient by 6%.", "By Löwdin's projections in our DFT code, Ir1's d orbitals hold 8.09 electrons, and dxy + dx²−y² − (dxz + dyz)/2 − dz² is −0.03, with z along the axis of Vzz; Ir2's d orbitals hold 8.11 electrons, and dxy + dx²−y² − (dxz + dyz)/2 − dz² is +0.03, with z along the axis of Vzz. These counts move charge from anions to cations, so they compare only between sites with like neighbours, and to about 0.03 electron. A positive imbalance makes Vzz more positive, but uneven p orbitals, which aren't counted, often outweigh it.", "The gradient at Ir1 and Ir2 is less sure than the known error says.", "The gradient at Ni is less sure than the known error says. In our repeats of gradients over 0.3 × 10²¹ V/m² that passed our other checks, our DFT code's and VASP's sizes differed by over a quarter at 17 of 48 sites of Ni, against 4% of the sites of most other elements.", "At Ti, Ni, Cu and Al, a coarser mesh of k-points may change the gradient by up to a quarter, or by 0.04 × 10²¹ V/m² where it is small.", "The gradients are those of the magnetic state, whose order, uneven filling of the orbitals or slight distortion can give a site a gradient or an asymmetry that the structure's symmetry forbids. Where it makes a site's atoms differ, the largest is given. Vzz runs from −0.16 to −0.10 at Al. An NQR line leaves out the hyperfine field of that order, which would split it.", "Where the asymmetry is near 1, Vzz's sign and axis say little.", "The remaining notes are on the crystal's structure and ground state.", "Only some starts reach its moments, and DFT often gives such a metal moments that the real one lacks, so this one's may not be real."]}, "run_times": {"this_property": ["Our DFT code, r²SCAN single point with electric field gradients (16 atoms, 864 k-points, spin-polarised): 1.9 min on 16 vCPUs (Intel Xeon).", "Our DFT code, r²SCAN single point with electric field gradients on a coarser k-mesh as a check (16 atoms, 384 k-points, spin-polarised): 14 min on 4 vCPUs (Intel Xeon).", "Our DFT code, r²SCAN single point (16 atoms, 384 k-points, spin-polarised): 50 s on 16 vCPUs (AMD EPYC).", "Together these used 1.7 vCPU-hours."]}}